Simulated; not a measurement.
{"formula": "Ag2Ga10Sn", "space_group": "Fmmm", "property": "band gap", "method": {"name": "HSE06, without phonons or spin–orbit coupling", "program": "dft", "known_error": "In our tests HSE06 closed several narrow gaps, of up to 0.3 eV, and an optical one of 0.75 eV. A zero can also be false where the real crystal has a lower symmetry."}, "notes": ["The remaining notes are on the crystal's structure and ground state.", "r²SCAN puts grey tin, the reference for Sn, about 0.1 eV per atom too far below white tin, the metal (against the real difference in Mehl et al., arXiv:2010.07168). So a metal's formation energy can be about 0.1 eV too high for each Sn atom, as our fit to measured intermetallics also finds, with a wide scatter. That changes its energy above the hull only where elemental Sn is a competing phase."], "caution": "The crystal's structure or ground state is in some doubt; see the notes after the results.", "values": {"band_gap_eV": 0.0, "band_gap_with_spin_orbit_eV": null}, "structure": {"cell": {"a": 5.349, "b": 11.727, "c": 15.888}, "sites": [["Ag", "8e", 0.25, 0.25, 0], ["Ga", "8d", 0.25, 0, 0.25], ["Ga", "16m", 0, 0.1082, 0.3933], ["Ga", "16m", 0, 0.1806, 0.1747], ["Sn", "4a", 0, 0, 0]], "relaxed_in": "r²SCAN", "starting_structure": "a calculated one from the Alexandria database"}, "ground_state": {"method": "r²SCAN", "program": "dft", "energy_above_hull_meV_per_atom": 172, "band_gap_eV": 0.0, "band_gap_with_spin_orbit_eV": 0.0, "magnetic_order": "none"}, "notes_on_the_results": {"notes": ["HSE06 with spin–orbit coupling wasn't run, since so plain a metal would have no gap with it either.", "The remaining notes are on the crystal's structure and ground state.", "The crystal's relaxation moved far from the starting structure."]}, "run_times": {"this_property": ["HSE06 single point with band energies (13 atoms, 75 k-points, bands at 10 k-points): 22 s on 16 vCPUs (AMD EPYC)."]}}